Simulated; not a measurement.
{"formula": "Al4SnSe7", "space_group": "Pc", "property": "band gap under pressure", "method": {"name": "r²SCAN+rVV10, from cells of slightly less and more volume with the shape and atoms relaxed, at 0 K", "program": "dft", "known_error": "In our tests of r²SCAN on nine mostly stiff crystals without moments, the gap's dE/d ln V was on average 1.0 eV from the measured one and its dE/dP 7 meV per GPa, though a soft crystal's error per GPa can be many times that."}, "notes": ["The slopes leave out spin–orbit coupling, which can change them.", "The remaining notes are on the crystal's structure and ground state.", "The gap in r²SCAN+rVV10 is typically 20 to 30% too narrow, by our tests."], "caution": "Some of these results are doubtful; see the notes after them.", "structure": {"cell": {"a": 7.597, "b": 6.685, "c": 13.022, "beta": 106.45}, "sites": [["Al", "2a", 0, 0.0598, 0], ["Al", "2a", 0.2489, 0.4235, 0.5067], ["Al", "2a", 0.3708, 0.2467, 0.2404], ["Al", "2a", 0.5041, 0.0722, 0.0025], ["Sn", "2a", 0.8457, 0.3657, 0.1917], ["Se", "2a", 0.0914, 0.0582, 0.1922], ["Se", "2a", 0.2144, 0.2437, 0.9266], ["Se", "2a", 0.3669, 0.4165, 0.693], ["Se", "2a", 0.4807, 0.2654, 0.4364], ["Se", "2a", 0.6058, 0.053, 0.1946], ["Se", "2a", 0.7304, 0.2618, 0.9534], ["Se", "2a", 0.958, 0.2732, 0.4354]], "relaxed_in": "r²SCAN+rVV10", "starting_structure": "a guess, made by putting other elements into another crystal's structure, and relaxing or resizing it with learned potentials"}, "values": {"gap_slope_with_pressure_meV_per_GPa": 8.8, "gap_slope_with_log_volume_eV": -0.28, "least_direct_gap_slope_with_log_volume_eV": null, "hydrostatic_bulk_modulus_GPa": 32.3}, "ground_state": {"method": "r²SCAN+rVV10", "program": "dft", "energy_above_hull_meV_per_atom": 0, "band_gap_eV": 2.81, "band_gap_with_spin_orbit_eV": 2.74, "magnetic_order": "none"}, "notes_on_the_results": {"notes": ["With 2% less and more volume (steps of 0.02 in ln V), and the shape and atoms relaxed, the pressure changes by +0.68 and −0.61 GPa, which is a bulk modulus of 32.3 GPa. Each 1% of volume changes a by 0.28%, b by 0.36% and c by 0.32%, and the angles too.", "The r²SCAN+rVV10 gap changes by +3 meV when squeezed and by −8 meV when stretched, so dE/d ln V is −0.28 eV and dE/dP is 8.8 meV per GPa. The two sides differ, so that slope is rough.", "The least direct gap changes by 0 meV when squeezed and by −20 meV when stretched. Those make no single slope. The squeezed side alone gives a dE/d ln V of −0.02 eV and the stretched side −0.98, and neither counts as a result.", "A slope of under 1 eV in the volume is within the method's error, so even its sign is unsure."]}, "run_times": {"this_property": ["r²SCAN+rVV10 relaxation in a fixed cell, 7 runs (24 atoms, 72 k-points): from 42 s (3 steps) to 2.3 min (5 steps) on 16 vCPUs (AMD EPYC), summing to 10 min.", "r²SCAN+rVV10 single point with band energies, 3 runs (24 atoms, 18 k-points, bands at 41 k-points): 22 to 32 s each on 16 vCPUs (AMD EPYC), summing to 78 s.", "Together these used 3.0 vCPU-hours."]}}